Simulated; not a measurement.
{"material": "LaRu₂ on AlGaAs₂(001)", "family": "metallic compounds on III–V and II–VI semiconductors", "design": {"semiconductor": "AlGaAs2", "face": "(001)", "contact": "LaRu2"}, "name": "LaRu₂ on AlGaAs₂(001)", "semiconductor": "AlGaAs2", "semiconductor_face": "(001)", "contact": "LaRu2", "contact_structure": "relaxed from COD 1523459", "contact_space_group": "Fd-3m", "spin": "none, so any magnetic order is left out", "terminating_element": null, "segregated_element": null, "method": "Periodic cells of alternating semiconductor and contact, each with two interfaces and its own orientation of the contact, which takes the strain. The learned potential PET-MAD chose each cell's endings and arrangement. Our DFT code then relaxed all but the semiconductor's middle in r²SCAN (PAW, 480 eV). A barrier joins r²SCAN's Fermi level to the bulk's HSE06 band edges through the electrostatic potential in that middle, with spin–orbit coupling in the valence edge. It and the interface energy are means of the cell's two interfaces. The interface energy is against the bulk semiconductor and the strained contact, whose strain energy is the learned potential's, at the chemical potentials given, which are in the middle of any range that is left free, and against the pure element for any added atoms. That with no reservoir has each cell at the potentials that favour it least, of those that the two crystals allow with the difference between the two mixed elements held as given. A relaxation has settled once its forces are under 0.12 eV/Å and the next step promises under 0.03 eV, or once they are under 0.35 eV/Å and two steps have gained under 0.03 eV.", "check_against_measurements": {"summary": "This method failed its comparison with measurements on such contacts. Against 47 published barriers of cleanly laid contacts on III–V crystals, nearly all pure metals and two on an antimony-covered face, it was 0.30 eV off (root mean square), and 0.19 eV too low on average. The difference between two contacts on one crystal was 0.22 eV off, which is worse than the 0.17 eV of predicting none, though the difference between two semiconductors under one metal did beat that. These compounds, the ordered alloys and interface energies are unchecked. So these values are this method's, and aren't known to be a real contact's.", "properties": {}}, "notes": ["arsenic's chemical potential is against its layers as r²SCAN relaxed them, which lie much further apart than in grey arsenic", "every interface is clean and at 0 K; the search lets the outer 3 to 4 Å of each crystal mix, which for a reactive metal can take up most or all of the contact, as that may be only 11 Å thick", "the search is short and can miss the lowest arrangement, and the barriers have no image lowering or band bending", "the k-mesh is shifted to leave out the zone's centre, so states at a band's very edge aren't sampled; a negative barrier means that the Fermi level lies in the band, and its size is rough", "VASP supplied the band edges' small steps from the k-mesh to the true extrema, and the spin–orbit shift", "the two mixed elements' chemical potentials differ as the energies of formation of AlAs and GaAs do, or as nearly as the contact allows", "AlGaAs₂ is an ordered crystal, which stands for the alloy with equal parts", "a parent compound's calculated gap is 0.2 to 0.4 eV too narrow, so this crystal's is probably narrower than the real alloy's"], "caution": "Some of these results are doubtful; see the notes after them.", "electron_barrier_eV": 0.51, "hole_barrier_eV": 1.23, "hse06_band_gap_eV": 1.74, "interface_energy_J_per_m2": -1.25, "interface_energy_with_no_reservoir_J_per_m2": -1.02, "values_are": "means over the cells", "cells_without_a_result": 0, "barrier_standard_error_eV": 0.17, "barrier_standard_error_is": "from these cells' scatter", "chemical_potentials_against_the_elements_eV": {"Al": -0.79, "Ga": -0.45, "As": -0.45, "La": -0.15, "Ru": -0.08}, "cells": [{"contact_face": "(100)", "contact_strains_percent": [4.6, 4.6], "area_angstrom2": 64.5, "formula": "Al16As36Ga16La20Ru28", "electron_barrier_eV": 0.69, "hole_barrier_eV": 1.05, "interface_energy_J_per_m2": -1.3, "rough_electron_barriers_at_the_semiconductors_upper_and_lower_faces_from_the_field_in_its_middle_eV": [0.82, 0.55], "k_mesh": [4, 4, 1], "largest_force_eV_per_angstrom": 0.13, "relaxation_settled": true, "thickest_mixed_layer_angstrom": 4.5, "contact_atoms": 48, "contact_atoms_over_3.6_angstrom_from_the_semiconductors": 22, "structure_from_the_learned_potential": {"lattice_angstrom": [[8.029, 0.0, 0.0], [0.0, 8.029, 0.0], [2.795, -2.921, 38.991]], "species": ["Ru", "Ru", "Ru", "Ru", "La", "La", "As", "Ru", "Ru", "Al", "Ru", "La", "As", "As", "Ru", "La", "As", "Al", "La", "La", "Al", "Al", "As", "As", "As", "As", "Ga", "Ga", "Ga", "Ga", "As", "As", "As", "As", "Al", "Al", "Al", "Al", "As", "As", "As", "As", "Ga", "Ga", "Ga", "Ga", "As", "As", "As", "As", "Al", "Al", "Al", "Al", "As", "As", "As", "As", "Ga", "Ga", "Ga", "Ga", "As", "As", "As", "As", "Al", "Al", "Al", "Al", "As", "As", "As", "As", "La", "Ga", "La", "Ga", "As", "As", "Ga", "Ga", "As", "As", "La", "La", "Ru", "Ru", "Ru", "Ru", "La", "La", "Ru", "Ru", "Ru", "Ru", "La", "La", "Ru", "Ru", "Ru", "Ru", "La", "La", "Ru", "Ru", "Ru", "Ru", "La", "La", "Ru", "Ru", "Ru", "Ru", "La", "La"], "cartesian_positions_angstrom": [[5.298, 2.758, -15.937], [1.437, 7.047, -16.043], [3.516, 1.095, -15.87], [7.708, 5.219, -15.675], [6.318, -0.245, -14.904], [2.362, 4.216, -14.842], [5.818, 4.465, -14.309], [7.595, 2.707, -13.812], [3.229, 7.437, -14.07], [1.529, 1.138, -14.039], [0.766, 6.821, -13.592], [4.69, 2.154, -12.712], [7.5, 0.599, -12.312], [4.552, 7.07, -12.08], [2.579, 5.436, -12.147], [7.518, 5.072, -11.902], [1.691, 2.99, -12.127], [4.538, 4.936, -10.699], [1.977, 0.031, -10.713], [6.004, -0.011, -9.614], [2.07, 5.242, -9.659], [1.849, 2.855, -9.516], [4.014, 2.02, -8.718], [8.034, 6.105, -8.63], [7.86, 2.02, -8.557], [4.049, 6.027, -8.422], [8.02, 4.057, -7.142], [4.037, 3.968, -7.074], [0.088, 0.06, -7.082], [3.949, 0.107, -7.068], [6.035, 0.008, -5.712], [6.042, 4.011, -5.67], [2.013, 0.004, -5.629], [1.998, 4.008, -5.698], [6.022, 6.022, -4.256], [6.022, 2.007, -4.256], [2.007, 6.022, -4.256], [2.007, 2.007, -4.256], [0.0, 6.022, -2.844], [0.0, 2.007, -2.844], [4.015, 6.022, -2.844], [4.015, 2.007, -2.844], [0.0, 0.0, -1.422], [0.0, 4.015, -1.422], [4.015, 0.0, -1.422], [4.015, 4.015, -1.422], [6.022, 0.0, 0.0], [6.022, 4.015, 0.0], [2.007, 0.0, 0.0], [2.007, 4.015, 0.0], [6.022, 6.022, 1.411], [6.022, 2.007, 1.411], [2.007, 6.022, 1.411], [2.007, 2.007, 1.411], [0.0, 6.022, 2.822], [0.0, 2.007, 2.822], [4.015, 6.022, 2.822], [4.015, 2.007, 2.822], [0.0, 0.0, 4.245], [0.0, 4.015, 4.245], [4.015, 0.0, 4.245], [4.015, 4.015, 4.245], [6.02, 0.011, 5.646], [6.017, 4.007, 5.732], [2.01, 0.004, 5.658], [2.012, 3.993, 5.67], [2.065, 6.028, 7.026], [5.987, 6.09, 7.076], [1.985, 1.981, 7.087], [6.02, 1.94, 7.118], [0.012, 5.927, 8.436], [3.972, 2.037, 8.546], [0.013, 1.958, 8.648], [4.03, 6.047, 8.627], [6.075, 3.927, 9.88], [0.65, 7.832, 9.821], [2.041, 4.163, 9.878], [3.333, 0.057, 9.953], [7.098, 6.921, 11.856], [3.454, 2.926, 12.041], [4.455, 0.293, 12.174], [0.144, 4.234, 12.345], [6.304, 2.241, 12.496], [2.213, 6.033, 12.529], [1.19, 1.015, 12.717], [5.116, 5.146, 13.336], [2.196, 3.941, 13.863], [6.327, 0.085, 13.872], [0.199, 6.289, 13.979], [4.207, 2.128, 14.138], [3.214, 7.273, 15.133], [7.33, 3.106, 15.193], [0.127, 0.006, 15.894], [6.262, 6.244, 15.957], [2.314, 2.194, 15.937], [4.159, 4.051, 15.976], [5.278, 1.12, 16.923], [1.26, 5.136, 16.843], [6.183, 4.172, 17.68], [2.131, 0.18, 17.688], [0.281, 2.062, 17.744], [4.263, 6.125, 17.674], [7.25, 7.107, 18.692], [3.243, 3.135, 18.716], [0.167, 4.027, 19.481], [4.146, 0.046, 19.482], [6.311, 2.129, 19.511], [2.236, 6.205, 19.482], [1.242, 1.122, 20.48], [5.219, 5.138, 20.372], [2.162, 4.158, 21.28], [6.104, 0.198, 21.278], [4.257, 2.091, 21.32], [0.262, 5.992, 21.254], [3.152, 7.161, 22.238], [7.225, 3.045, 22.178]]}, "structure_relaxed_in_r2scan": {"lattice_angstrom": [[8.029, 0.0, 0.0], [0.0, 8.029, 0.0], [2.695, -2.891, 39.068]], "species": ["Ru", "Ru", "Ru", "Ru", "La", "La", "As", "Ru", "Ru", "Al", "Ru", "La", "As", "As", "Ru", "La", "As", "Al", "La", "La", "Al", "Al", "As", "As", "As", "As", "Ga", "Ga", "Ga", "Ga", "As", "As", "As", "As", "Al", "Al", "Al", "Al", "As", "As", "As", "As", "Ga", "Ga", "Ga", "Ga", "As", "As", "As", "As", "Al", "Al", "Al", "Al", "As", "As", "As", "As", "Ga", "Ga", "Ga", "Ga", "As", "As", "As", "As", "Al", "Al", "Al", "Al", "As", "As", "As", "As", "La", "Ga", "La", "Ga", "As", "As", "Ga", "Ga", "As", "As", "La", "La", "Ru", "Ru", "Ru", "Ru", "La", "La", "Ru", "Ru", "Ru", "Ru", "La", "La", "Ru", "Ru", "Ru", "Ru", "La", "La", "Ru", "Ru", "Ru", "Ru", "La", "La", "Ru", "Ru", "Ru", "Ru", "La", "La"], "cartesian_positions_angstrom": [[5.487, 2.888, -15.982], [1.367, 7.027, -16.123], [3.416, 1.117, -15.923], [7.65, 5.14, -15.627], [6.32, -0.105, -15.079], [2.361, 4.146, -14.95], [5.754, 4.544, -14.292], [7.591, 2.712, -13.914], [3.233, 7.408, -14.155], [1.519, 1.137, -14.104], [0.773, 6.787, -13.69], [4.677, 2.143, -12.88], [7.541, 0.577, -12.403], [4.558, 7.082, -12.16], [2.556, 5.453, -12.142], [7.544, 5.099, -11.989], [1.746, 2.989, -12.115], [4.583, 4.889, -10.846], [2.034, 0.019, -10.791], [6.044, 0.022, -9.779], [2.102, 5.228, -9.672], [1.849, 2.812, -9.479], [4.024, 1.967, -8.685], [8.022, 6.088, -8.648], [7.818, 2.034, -8.526], [4.125, 6.022, -8.488], [8.004, 4.07, -7.138], [4.051, 3.964, -7.119], [0.065, 0.043, -7.096], [3.964, 0.059, -7.064], [6.034, -0.0, -5.688], [6.031, 4.014, -5.662], [2.003, -0.002, -5.643], [2.008, 4.014, -5.714], [6.022, 6.022, -4.256], [6.022, 2.007, -4.256], [2.007, 6.022, -4.256], [2.007, 2.007, -4.256], [0.0, 6.022, -2.844], [0.0, 2.007, -2.844], [4.015, 6.022, -2.844], [4.015, 2.007, -2.844], [0.0, 0.0, -1.422], [0.0, 4.015, -1.422], [4.015, 0.0, -1.422], [4.015, 4.015, -1.422], [6.022, 0.0, 0.0], [6.022, 4.015, 0.0], [2.007, 0.0, 0.0], [2.007, 4.015, 0.0], [6.022, 6.022, 1.411], [6.022, 2.007, 1.411], [2.007, 6.022, 1.411], [2.007, 2.007, 1.411], [0.0, 6.022, 2.822], [0.0, 2.007, 2.822], [4.015, 6.022, 2.822], [4.015, 2.007, 2.822], [0.0, 0.0, 4.245], [0.0, 4.015, 4.245], [4.015, 0.0, 4.245], [4.015, 4.015, 4.245], [6.021, 0.016, 5.645], [6.017, 4.018, 5.706], [2.012, 0.006, 5.65], [2.009, 3.998, 5.651], [2.062, 6.028, 7.034], [6.0, 6.087, 7.088], [1.998, 1.989, 7.086], [6.016, 1.963, 7.118], [0.022, 5.93, 8.456], [3.984, 2.058, 8.551], [0.008, 1.983, 8.611], [4.031, 6.053, 8.6], [6.103, 3.937, 10.034], [0.662, 7.87, 9.852], [2.054, 4.144, 9.884], [3.362, 0.071, 9.995], [7.12, 6.842, 11.92], [3.416, 2.936, 12.111], [4.409, 0.164, 12.287], [0.227, 4.218, 12.431], [6.326, 2.194, 12.541], [2.295, 5.991, 12.521], [1.203, 1.0, 12.832], [5.187, 5.084, 13.485], [2.257, 3.96, 14.037], [6.358, 0.039, 13.952], [0.302, 6.272, 14.057], [4.241, 2.098, 14.178], [3.269, 7.2, 15.175], [7.397, 3.071, 15.267], [0.147, -0.03, 15.935], [6.301, 6.213, 16.038], [2.332, 2.079, 15.957], [4.194, 3.975, 16.07], [5.326, 1.114, 16.975], [1.296, 5.152, 16.927], [6.259, 4.169, 17.743], [2.167, 0.261, 17.738], [0.271, 2.074, 17.854], [4.276, 6.176, 17.74], [7.282, 7.14, 18.757], [3.257, 3.133, 18.722], [0.168, 4.056, 19.539], [4.119, 0.091, 19.494], [6.241, 2.074, 19.617], [2.164, 6.176, 19.544], [1.201, 1.172, 20.548], [5.19, 5.193, 20.348], [2.131, 4.198, 21.275], [6.085, 0.137, 21.39], [4.195, 2.163, 21.385], [0.113, 6.084, 21.349], [3.07, 7.186, 22.18], [7.14, 3.084, 22.2]]}}, {"contact_face": "(311)", "contact_strains_percent": [4.6, -5.4], "area_angstrom2": 48.4, "formula": "Al12As24Ga12La15Ru19", "electron_barrier_eV": 0.34, "hole_barrier_eV": 1.4, "interface_energy_J_per_m2": -1.21, "rough_electron_barriers_at_the_semiconductors_upper_and_lower_faces_from_the_field_in_its_middle_eV": [0.4, 0.28], "k_mesh": [6, 4, 1], "largest_force_eV_per_angstrom": 0.104, "relaxation_settled": true, "thickest_mixed_layer_angstrom": 3.1, "contact_atoms": 34, "contact_atoms_over_3.6_angstrom_from_the_semiconductors": 20, "structure_from_the_learned_potential": {"lattice_angstrom": [[4.015, 4.015, 0.0], [-8.029, 4.015, 0.0], [3.029, -2.08, 37.457]], "species": ["La", "Ru", "Ru", "Ru", "La", "Ru", "La", "La", "La", "As", "As", "As", "Al", "Al", "Al", "As", "As", "As", "Ga", "Ga", "Ga", "As", "As", "As", "Al", "Al", "Al", "As", "As", "As", "Ga", "Ga", "Ga", "As", "As", "As", "Al", "Al", "Al", "As", "As", "As", "Ga", "Ga", "Ga", "As", "As", "As", "Al", "Al", "Al", "As", "As", "As", "La", "La", "La", "Ga", "Ru", "Ru", "Ga", "Ga", "La", "Ru", "La", "Ru", "Ru", "Ru", "La", "Ru", "La", "Ru", "Ru", "Ru", "La", "Ru", "La", "Ru", "Ru", "Ru", "La", "Ru"], "cartesian_positions_angstrom": [[-4.3, 2.334, -15.985], [-3.262, 5.295, -15.313], [0.653, 3.521, -15.228], [-1.516, 1.363, -15.224], [-6.558, 4.545, -15.064], [-1.665, 3.684, -14.164], [-4.052, 6.066, -12.97], [0.12, 5.88, -12.772], [-0.05, 2.08, -12.403], [-5.963, 4.0, -11.638], [-2.097, 4.051, -11.497], [2.03, 4.012, -11.312], [-2.019, 6.076, -10.013], [-5.947, 5.984, -9.917], [-2.056, 2.013, -9.853], [0.025, 2.005, -8.557], [-3.966, 6.014, -8.525], [-0.06, 6.049, -8.519], [0.003, 4.014, -7.104], [4.007, 4.022, -7.094], [-4.007, 4.025, -7.063], [-6.027, 4.02, -5.684], [2.004, 4.017, -5.69], [-1.995, 4.007, -5.681], [-2.007, 6.022, -4.256], [2.007, 2.007, -4.256], [-2.007, 2.007, -4.256], [0.0, 6.022, -2.844], [-4.015, 6.022, -2.844], [0.0, 2.007, -2.844], [-4.015, 4.015, -1.422], [0.0, 0.0, -1.422], [0.0, 4.015, -1.422], [-6.022, 4.015, 0.0], [2.007, 4.015, 0.0], [-2.007, 4.015, 0.0], [-2.007, 6.022, 1.411], [2.007, 2.007, 1.411], [-2.007, 2.007, 1.411], [0.0, 6.022, 2.822], [-4.015, 6.022, 2.822], [0.0, 2.007, 2.822], [-4.015, 4.015, 4.245], [0.0, 0.0, 4.245], [0.0, 4.015, 4.245], [-6.015, 4.023, 5.677], [2.001, 3.989, 5.659], [-2.006, 4.006, 5.719], [1.998, 2.006, 7.076], [-2.009, 1.946, 7.074], [-2.005, 6.059, 7.087], [0.006, 1.966, 8.587], [-4.054, 6.042, 8.601], [-3.979, 1.98, 8.699], [-6.174, 4.055, 10.029], [2.077, 3.911, 10.151], [-1.958, 3.993, 9.626], [-3.273, 5.709, 11.86], [0.637, 0.091, 12.38], [-1.552, 4.174, 12.758], [2.414, 1.848, 12.757], [-0.651, 2.118, 11.89], [-4.081, 2.549, 12.859], [0.431, 2.733, 14.058], [-3.102, 6.017, 14.926], [-0.236, 5.006, 15.218], [-2.211, 3.207, 15.2], [-6.105, 5.034, 15.202], [2.714, 4.445, 14.854], [-4.495, 3.429, 16.236], [0.205, 2.831, 17.125], [-6.991, 3.905, 17.418], [-4.964, 5.922, 17.406], [-2.872, 1.835, 17.489], [-2.063, 5.028, 17.922], [2.757, 4.259, 18.378], [-4.602, 3.558, 19.536], [0.313, 4.698, 19.828], [-1.722, 2.655, 19.822], [-3.644, 6.626, 19.845], [1.244, 1.754, 19.961], [-1.965, 4.923, 21.164]]}, "structure_relaxed_in_r2scan": {"lattice_angstrom": [[4.015, 4.015, 0.0], [-8.029, 4.015, 0.0], [3.005, -2.137, 37.487]], "species": ["La", "Ru", "Ru", "Ru", "La", "Ru", "La", "La", "La", "As", "As", "As", "Al", "Al", "Al", "As", "As", "As", "Ga", "Ga", "Ga", "As", "As", "As", "Al", "Al", "Al", "As", "As", "As", "Ga", "Ga", "Ga", "As", "As", "As", "Al", "Al", "Al", "As", "As", "As", "Ga", "Ga", "Ga", "As", "As", "As", "Al", "Al", "Al", "As", "As", "As", "La", "La", "La", "Ga", "Ru", "Ru", "Ga", "Ga", "La", "Ru", "La", "Ru", "Ru", "Ru", "La", "Ru", "La", "Ru", "Ru", "Ru", "La", "Ru", "La", "Ru", "Ru", "Ru", "La", "Ru"], "cartesian_positions_angstrom": [[-4.328, 2.389, -16.013], [-3.319, 5.38, -15.296], [0.583, 3.536, -15.208], [-1.52, 1.432, -15.244], [-6.562, 4.521, -15.101], [-1.73, 3.71, -14.105], [-4.072, 6.045, -12.938], [0.184, 5.786, -12.854], [-0.071, 2.096, -12.456], [-5.978, 3.989, -11.575], [-2.104, 4.029, -11.44], [2.052, 3.994, -11.261], [-2.0, 6.049, -9.999], [-5.961, 5.953, -9.902], [-2.063, 2.018, -9.847], [0.013, 2.001, -8.532], [-3.968, 6.004, -8.512], [-0.051, 6.042, -8.49], [0.005, 4.009, -7.102], [4.005, 4.012, -7.104], [-4.008, 4.02, -7.066], [-6.032, 4.02, -5.672], [2.007, 4.015, -5.675], [-1.995, 4.008, -5.666], [-2.007, 6.022, -4.256], [2.007, 2.007, -4.256], [-2.007, 2.007, -4.256], [0.0, 6.022, -2.844], [-4.015, 6.022, -2.844], [0.0, 2.007, -2.844], [-4.015, 4.015, -1.422], [0.0, 0.0, -1.422], [0.0, 4.015, -1.422], [-6.022, 4.015, 0.0], [2.007, 4.015, 0.0], [-2.007, 4.015, 0.0], [-2.007, 6.022, 1.411], [2.007, 2.007, 1.411], [-2.007, 2.007, 1.411], [0.0, 6.022, 2.822], [-4.015, 6.022, 2.822], [0.0, 2.007, 2.822], [-4.015, 4.015, 4.245], [0.0, 0.0, 4.245], [0.0, 4.015, 4.245], [-6.016, 4.028, 5.65], [2.005, 3.998, 5.655], [-2.005, 4.016, 5.69], [2.014, 2.003, 7.077], [-2.015, 1.962, 7.068], [-2.001, 6.066, 7.072], [0.003, 1.961, 8.569], [-4.028, 6.035, 8.574], [-3.991, 2.002, 8.622], [-6.147, 4.084, 10.05], [2.058, 3.896, 10.229], [-1.942, 3.999, 9.683], [-3.177, 5.826, 11.914], [0.579, 0.179, 12.517], [-1.378, 4.352, 12.808], [2.444, 1.923, 12.748], [-0.853, 2.127, 11.949], [-4.065, 2.834, 12.998], [0.34, 2.659, 14.072], [-3.166, 6.033, 15.025], [-0.317, 5.147, 15.187], [-2.212, 3.246, 15.209], [-6.153, 4.997, 15.086], [2.557, 4.426, 14.95], [-4.539, 3.399, 16.341], [0.075, 2.852, 17.105], [-6.978, 3.986, 17.478], [-5.08, 5.893, 17.47], [-2.961, 1.843, 17.606], [-2.147, 5.045, 18.012], [2.722, 4.23, 18.356], [-4.649, 3.55, 19.65], [0.238, 4.62, 19.822], [-1.706, 2.708, 19.821], [-3.712, 6.641, 19.87], [1.206, 1.737, 19.954], [-2.062, 4.922, 21.371]]}}], "notes_on_the_results": {"notes": ["in cell 1 the two interfaces together are rich in the semiconductor's anions, as the search could choose among a face's endings and add atoms; a real contact with fewer to draw on could have another barrier", "in all of its cells the two crystals have mixed, so the interface isn't abrupt: the barrier there is that of the mixed layer found, and not of the contact's own crystal and face, and the interface energy includes the heat of that reaction, as far as this thin cell and short search let it go", "the search could add or remove atoms at the chemical potentials given, as if from a reservoir, and the interface energy includes what that gained; had the two crystals been their only source, with pure elements left over or the alloy's proportions shifted, the same cells would give −1.02 J/m², or less if those elements reacted in turn", "the learned potential has this contact's own cell up to 5% from r²SCAN's, so its choice of cells, and the strain energy that the interface energy rests on, are less sure", "along (001) this ordered alloy is a stack of pure planes, and the search tried only three of each face's four endings, so which parent compound's layer meets the contact, and a surplus of up to a plane, may come from that limit or from only a slight preference"]}, "run_times": ["structure search with the learned potential PET-MAD, 3 runs (82 to 148 atoms): 526 to 897 s each on 16 vCPUs (AMD EPYC).", "r²SCAN relaxation in our DFT code, 2 runs (82 to 116 atoms): 244 to 363 s each on 16 vCPUs (AMD EPYC).", "r²SCAN single point in our DFT code (116 atoms): 707 s on 16 vCPUs (AMD EPYC).", "r²SCAN single point in our DFT code (82 atoms): 122 s on 16 vCPUs (AMD EPYC)."]}